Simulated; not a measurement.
{"what": "Modifying a surface, as before an etch: added H, on bare Ag(111)", "coverage": "12 H atoms in the cell, which is 13.9 per nm², or 1 for each (1×1) cell of the unreconstructed face", "series": "The coverage changes, through 1, 3, 4, 6, 9, 12, 18 and 24 in the cell.", "method": "Plane-wave PAW DFT in our DFT code, with a smooth cutoff centred on 570 eV, a shifted 4×4 mesh, a dipole correction, and Gaussian smearing of 0.2 eV, extrapolated to zero. Slabs and gases were relaxed in r²SCAN+rVV10. RPBE and rev-vdW-DF2 are single points on the r²SCAN+rVV10 structures and lattice, and of those only rev-vdW-DF2 has dispersion. The cell keeps the untreated lattice, so a modified layer can be strained. Energies have no zero-point, thermal or spin–orbit terms, and none is a barrier. Each slab's energy had a search for lower electronic states, spin-polarised ones included. Each gas is the lowest of a few shapes, in each functional's own lowest spin, which needn't be the measured ground state.", "starting_surface": "Ag₆₀, over 86.3 Å². The slab was cut from the bulk crystal, with 5 atomic layers. The lowest 2 are held at the bulk's places.", "search": "Basin hopping with short anneals, on the learned potentials PET-MAD-XS and PET-MAD-S (1.6), which have no spin, tried 27,803 structures, with the added atoms on the surface, in its bonds and beneath it. From the lowest, 200 more were tried on another learned potential. In at least one round the lowest there didn't count, as part of its layer had come off or stood too high. The lowest structures with other added elements were also tried here, first on a learned potential. The surface's own atoms could move, but none was added or lost. A structure didn't count if a molecule had come off (but for a hydride that hydrogen bonds hold), if two like added atoms had bonded, if one lay among the held atoms, or if it stood over 6 Å above the starting top. DFT calculated 20 of them and relaxed 5, with PET-MAD-S choosing the optimiser's steps. DFT ranked them without spin, apart from the few that had a search for lower states. The lowest in this cell needn't be the real surface's form, nor one that it can reach.", "known_errors": "This kind's check against measurements passed for structures, and missed for energies and levels. In r²SCAN+rVV10, 25 bond lengths of adatoms on metals, Si and Ge were off by a mean 1.3% (0.03 Å), and the commonest site was right in all 30 layers, though for I on Ni(100) the lowest structure was a rebuilt one, and not the measured overlayer. It overbound H, O, Cl and I on metals by a mean 12% of the bond to the free atom (0.41 eV in 14 cases, against a mark of 8%), and by 28% in the four with a halogen. On those 14, rev-vdW-DF2 erred by 12% and RPBE by 5%. They take the lowest calculated coverage, which can be below the measured one. In r²SCAN+rVV10, eight changes of a work function, ionisation energy or electron affinity were off by a mean 38% (0.51 eV, against a mark of 25%), and 11 of 12 measured signs were right. The largest error was 87% (2.6 eV), for O on diamond, where the search found a rebuilt layer that the real surface needn't have. Against nine measured enthalpies of reactions among main-group gases, the bare electronic energies were off by a mean 2% (0.16 eV) in r²SCAN+rVV10, 8% in RPBE, 5% in rev-vdW-DF2 and 2% in HSE06. Against four of tungsten's fluorides, which also lack spin–orbit coupling, r²SCAN+rVV10 overbound by a mean 7% (0.9 eV). Removal energies haven't been checked against measurements, and aren't etch rates. They can jump by several eV between coverages, with how well the hole heals. Of about 1,600 whose remaining atoms another calculation also reached, a fifth were over 10% lower with the rest in its lowest known form. RPBE's removal energies can be far below the others'. In one test each on Si, TiN and HfO₂, relaxing the slabs in RPBE at its own volume raised them by 1, 5 and 19% (up to 0.65 eV), which closed under a fifth of that difference. A second search, twice as hard and from another seed, ended over 0.05 eV a cell above or below the first in 3 of 78 plain overlayers, and in 33 of 76 rebuilt layers. Those 33 differed by a median 3% of the mean reaction energy (0.04 eV), and four by over 10%. On the same structures and one k-point, VASP differed from our DFT code by a mean 0.7% in both 173 reaction energies (0.01 eV) and 100 removal energies (0.03 eV). ", "lowest_structure_in_r²SCAN+rVV10": "The added atoms lie on the surface, and break none of its back bonds.", "reaction_energies_eV (negative is downhill)": [{"reaction": "1/2 H₂(g) → H(surface)", "mean_from_the_starting_surface": {"r²SCAN+rVV10": 0.18, "RPBE": 0.43, "rev-vdW-DF2": 0.26}, "methods_on_its_sign": "they agree", "mean_from_9_to_12_in_the_cell": {"r²SCAN+rVV10": 0.41, "RPBE": 0.7, "rev-vdW-DF2": 0.48}}, {"reaction": "H(g) → H(surface)", "mean_from_the_starting_surface": {"r²SCAN+rVV10": -2.16, "RPBE": -1.85, "rev-vdW-DF2": -2.17}, "methods_on_its_sign": "they agree"}], "taking_off_an_atom": {"about": "The energy to take one atom of the surface into the gas, alone or with ligands from within 5 Å. PET-MAD-S ranked up to 12 unlike atoms that have enough within that reach, mostly with only their own and the nearest others, and DFT relaxed what the easiest of those left behind. That had no further search, so each value is an upper bound on its reaction's energy in this cell. A lone atom was taken from a modified site. Bonds and moves are net changes, since a like atom can drop into the hole. Only these products were tried.", "from_this_surface": [{"leaves_as": "Ag(g)", "its_unpaired_electrons_in_r²SCAN+rVV10": 1, "energy_eV": {"r²SCAN+rVV10": 3.57, "RPBE": 2.14, "rev-vdW-DF2": 3.19}, "methods_on_the_sign": "they agree", "bonds_cut": {"Ag–Ag": 9, "Ag–H": 3}, "net_bonds_gained_by_the_rest": {"Ag–H": 9}, "atoms_tried": 1, "largest_move_of_the_rest_Å": 1.91}, {"leaves_as": "AgH(g)", "its_unpaired_electrons_in_r²SCAN+rVV10": 0, "energy_eV": {"r²SCAN+rVV10": 3.25, "RPBE": 1.58, "rev-vdW-DF2": 2.74}, "methods_on_the_sign": "they agree", "bonds_cut": {"Ag–Ag": 9, "Ag–H": 4}, "net_bonds_gained_by_the_rest": {"Ag–H": 6}, "its_ligands": "It had 1 of its 1 ligand already.", "atoms_tried": 1, "largest_move_of_the_rest_Å": 1.84}], "from_the_starting_surface": [{"leaves_as": "Ag(g)", "its_unpaired_electrons_in_r²SCAN+rVV10": 1, "energy_eV": {"r²SCAN+rVV10": 3.88, "RPBE": 2.57, "rev-vdW-DF2": 3.41}, "methods_on_the_sign": "they agree", "bonds_cut": {"Ag–Ag": 9}, "atoms_tried": 1, "largest_move_of_the_rest_Å": 0.06}]}, "the_modified_layer": {"about": "All in r²SCAN+rVV10, as means over each group. For the surface's own atoms, two numbers are the values before and after the modification. Bonds are judged by distance. A back bond joins two of the starting surface's atoms, other than H and terminal groups, and counts as broken once it's 25% longer or another atom has gone into it. ICOHP (more negative for a stronger covalent bond, and not a bond energy) and the bond order ICOBI come from our DFT code's own, still provisional projection, and compare only between bonds of the same elements. Bader's charges are left out where their basins are in doubt. Löwdin's depend on the projection, and show only trends.", "added_atoms": [{"atoms": "12 H, bonded to 3 Ag, in an fcc hollow", "height_over_those_Å": 0.84, "Bader_charge_e": -0.2, "Löwdin_charge_e": -0.36, "H–Ag": {"length_Å": 1.863, "ICOHP_eV": -1.23, "ICOBI": 0.17}}], "lowest_and_highest_added_atom_over_the_starting_top_Å": [0.91, 0.92], "mean_distance_to_the_nearest_like_added_atom_Å": {"H": 2.88}, "the_surface's_atoms": [{"atoms": "12 Ag, bonded to 3 H of the added atoms", "rise_Å": 0.08, "Bader_charge_e": [-0.02, 0.21], "change_of_Löwdin_charge_e": 0.41, "back_bonds_an_atom": {"before": 9.0, "kept": 9.0}, "kept_back_bonds": {"to": "Ag", "length_Å": [2.881, 2.903], "ICOHP_eV": [-0.62, -0.5], "ICOBI": [0.099, 0.074]}}], "broken_back_bonds_in_the_cell": 0}, "levels_eV": {"work_function_before_and_after": {"r²SCAN+rVV10": [4.5, 5.0], "RPBE": [4.26, 4.71], "rev-vdW-DF2": [4.74, 5.06]}, "its_change": {"r²SCAN+rVV10": 0.49, "RPBE": 0.45, "rev-vdW-DF2": 0.33}}, "other_structures": {"others_that_r²SCAN+rVV10_relaxed_to_within_0.01_to_0.2_eV_a_cell": 2, "some_with_other_sites_or_bonds (which needn't be the next lowest)": [{"r²SCAN+rVV10_energy_above_this_one_eV_a_cell": 0.12, "added_atoms": "12 H bonded to 3 Ag, in an hcp hollow. Broken bonds of the surface's own: 0."}, {"r²SCAN+rVV10_energy_above_this_one_eV_a_cell": 0.14, "added_atoms": "11 H bonded to 3 Ag, in an fcc hollow; 1 H bonded to 6 Ag, with at least one of those over 0.6 Å above it. Broken bonds of the surface's own: 0."}]}, "structure": {"about": "Relaxed in r²SCAN+rVV10, in Cartesian Å, and without its 36 deepest atoms.", "cell": [[9.985, 0.0, 0.0], [-4.993, 8.648, 0.0], [0.0, 0.0, 29.0]], "added": ["H 4.99 8.65 12.31", "H 4.99 5.76 12.31", "H 2.49 7.20 12.31", "H 2.49 4.32 12.31", "H 4.99 2.88 12.31", "H -2.50 7.20 12.31", "H 0.00 5.76 12.31", "H 0.00 8.65 12.31", "H 2.49 1.44 12.31", "H 7.49 1.44 12.31", "H 7.49 4.32 12.31", "H 0.00 2.88 12.31"], "others": ["Ag 4.16 7.20 11.47", "Ag 4.16 4.32 11.47", "Ag 1.66 5.76 11.47", "Ag -3.33 8.65 11.47", "Ag 9.15 1.44 11.47", "Ag 6.66 5.76 11.47", "Ag -0.83 7.20 11.47", "Ag 1.66 8.65 11.47", "Ag 6.66 2.88 11.47", "Ag 4.16 1.44 11.47", "Ag 1.66 2.88 11.47", "Ag -0.83 4.32 11.47", "Ag 3.32 5.76 9.05", "Ag 5.82 7.20 9.05", "Ag 3.32 8.64 9.05", "Ag 5.82 4.32 9.04", "Ag -1.67 8.64 9.04", "Ag 0.83 7.20 9.04", "Ag 8.32 2.88 9.04", "Ag 0.83 4.32 9.04", "Ag 3.32 2.88 9.04", "Ag 0.83 1.43 9.04", "Ag -1.67 5.76 9.04", "Ag 5.82 1.43 9.04"]}, "run_times": ["r²SCAN+rVV10 relaxation of the starting surface in our DFT code, with other functionals' single points (60 atoms): 1,035 s on 16 vCPUs (AMD EPYC).", "r²SCAN+rVV10 relaxations of a gas in our DFT code, with other functionals' single points, 4 runs (1 to 2 atoms): 29 to 164 s each on 8 vCPUs (AMD EPYC).", "r²SCAN+rVV10 relaxations with the treatment undone, in our DFT code (60 atoms): 52 s on 32 vCPUs (AMD EPYC).", "r²SCAN+rVV10 relaxations of the surfaces that products leave behind, in our DFT code, with other functionals' single points, 2 runs (59 to 71 atoms): 558 to 2,067 s each on 32 vCPUs (AMD EPYC, Intel Xeon).", "basin hopping on the learned potentials PET-MAD-XS and PET-MAD-S (1.6), 2 runs (72 atoms): 1,669 to 1,977 s each on 16 vCPUs (AMD EPYC).", "random changes to structures, with no calculation: 5 s on 4 vCPUs (AMD EPYC).", "relaxations with a learned potential, and not DFT, 2 runs (72 atoms): 3 to 17 s each on one shared H100.", "r²SCAN+rVV10 relaxations of a coverage's candidates in our DFT code, with other functionals' single points (72 atoms): 1,873 s on 32 vCPUs (AMD EPYC)."]}